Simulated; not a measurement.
{"formula": "TaV4W", "space_group": "F-43m", "property": "optical response and colour of a metal", "method": {"name": "r²SCAN", "program": "dft", "known_error": "In our tests on 21 metals, its reflectance near 633 nm missed the measured one by 4 percentage points in the median, but by 19 to 28 in copper, TiN and AuAl₂, and in an earlier test by 38 in VN."}, "notes": ["The spectrum is that of independent particles, without local fields or spin–orbit coupling. The free electrons' damping isn't calculated, but taken as 0.1 eV. The transitions between bands are smeared by 0.1 eV, and their lifetimes, which would smooth peaks and dips, are left out.", "A reflectance is a flat surface's at normal incidence, and the colour is that of its mirror reflection in daylight. They and ε are means over polarisations. The film is free-standing and has that mean ε, and the sunlight is AM1.5G. The sphere is far smaller than the wavelength, and a value for a range is a mean over photon energy.", "The lowest plasmon is taken as the first energy at which ε₁ rises through zero with an ε₂ under 2, or under 5 if that zero is sharp. The strongest peak of energy loss can lie far higher. Over 8 eV ε₁ often grazes zero, so the plasmon can be many eV wide, and another zero could have counted. Its energy hasn't been tested against measurement."], "values": {"unscreened_plasma_energy_of_free_electrons_eV": 3.48, "lowest_plasmon_eV": 12.88, "interband_onset_eV": null, "reflectance_percent": {"450 nm": 60, "550 nm": 63, "633 nm": 62, "650 nm": 62}, "permittivity_at_633_nm": {"ε1": 11, "ε2": 42}, "interband_ε2": {"0.5 eV": 36, "0.75 eV": 47, "1 eV": 34, "1.25 eV": 33, "1.5 eV": 38, "2 eV": 42, "3 eV": 21, "5 eV": 23}, "colour_CIELAB": {"L*": 84, "a*": -2, "b*": 2, "C*": 3}, "sunlight_absorbed_by_an_opaque_piece_percent": 39, "daylight_through_a_10_nm_film_percent": 10, "absorption_of_a_small_sphere_in_water_um2_per_um3": {"400 to 700 nm": 9.1, "700 to 1350 nm": 2.8}, "mean_interband_ε2_from_800_to_2500_nm": 37}, "structure": {"cell": {"a": 7.029}, "sites": [["Ta", "4a", 0, 0, 0], ["V", "16e", 0.625, 0.625, 0.625], ["W", "4c", 0.25, 0.25, 0.25]], "relaxed_in": "r²SCAN", "starting_structure": "a calculated one from the Open Quantum Materials Database"}, "ground_state": {"method": "r²SCAN", "program": "dft", "energy_above_hull_meV_per_atom": 0, "magnetic_order": "none"}, "notes_on_the_results": {"notes": ["The mean ε₁ first rises through zero at 0.47 eV, but with an ε₂ of 47 that is too damped to count as a plasmon. The lowest zero that is sharp, or has little loss, is the plasmon at 12.88 eV.", "Up to 8 eV, the mean ε₂ of the transitions between bands has local peaks of 47 at 0.8 eV, 42 at 2.0 eV and 23 at 5.0 eV. It is already over 1 at 0.3 eV, the lowest energy that is looked at, so no onset is given. A clear window, in which it stays under 1 just above the plasmon, is looked for only where the plasmon lies under 5 eV.", "Between 0.5 and 5 eV, a small sphere of it in water absorbs with its most prominent peak at 4.40 eV, where its cross-section for each volume is 28 μm² per μm³ and ε is 0.46 + 16i. The sphere's plasmon needs ε₁ near −3.5 and a small ε₂."]}, "run_times": {"this_property": ["r²SCAN single point with independent-particle optics (6 atoms, 9×9×9 k-mesh, 58 empty bands, k·p interpolation between the k-points): 2.9 min on 4 vCPUs (AMD EPYC)."]}}